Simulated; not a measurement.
{"formula": "GeAsTe3", "space_group": "P-31m", "property": "electronic permittivity and Born charges", "method": {"name": "HSE06 perturbation theory, with the ions held, on the structure from r²SCAN+rVV10", "program": "dft", "known_error": "In our tests of HSE06 on 19 crystals without moments, the electronic permittivity was typically 2% from the measured one, and at worst 35% too low."}, "notes": ["The structure's stability wasn't tested in HSE06.", "The values leave out spin–orbit coupling."], "caution": "Some of these results are doubtful; see the notes after them.", "values": {"electronic_permittivity": null, "refractive_index": null, "principal_refractive_indices": null, "birefringence": null, "reflectance_below_the_gap": null, "electronic_polarisability_Å3_per_formula_unit": null, "electronic_permittivity_tensor": null, "born_charges_e": null}, "structure": {"cell": {"a": 7.033, "c": 7.112}, "sites": [["Ge", "2e", 0, 0, 0.1668], ["As", "2c", "1/3", "2/3", 0], ["Te", "6k", 0.355, 0, 0.2624]], "relaxed_in": "r²SCAN+rVV10", "starting_structure": "a guess, made by putting other elements into another crystal's structure, and relaxing or resizing it with learned potentials"}, "ground_state": {"method": "r²SCAN+rVV10", "program": "dft", "energy_above_hull_meV_per_atom": 15, "magnetic_order": "none"}, "notes_on_the_results": {"notes": ["The numbers that follow are only as calculated, and are too unsure to count as results. The response to a field didn't converge with the k-points of our usual mesh, and no finer one was run. The DFT code puts the error of ε∞ at 3.7.", "Electronic permittivity ε∞, with the ions held: 22.03 in the plane of a and b and 10.72 along c, with a mean of 18.26. Well below the gap and above the vibrations, the mean gives a refractive index of 4.273, and the birefringence is 1.419, with the lower index for a field along c.", "Born charges in e, as means over directions: Ge +1.80 (principal values −0.29, +2.85 and +2.85), As +5.92 (principal values +2.11, +7.82 and +7.82), Te −2.57 (principal values −3.93, −3.67 and −0.12).", "Where the gap without exact exchange is narrow or closed, as it is here, HSE06's electronic permittivity can be far off.", "The remaining notes are on the crystal's structure and ground state.", "In r²SCAN+rVV10, a gap as narrow as this crystal's is often half the real one, or less."]}, "run_times": {"this_property": ["HSE06 single point (10 atoms, 3×3×3 k-mesh): 14 s on 16 vCPUs (AMD EPYC).", "HSE06 DFPT permittivity and Born charges with their ground state (10 atoms, 3×3×3 k-mesh, 6×6×6 k-mesh for the field's response in a reduced basis, 2×2×2 k-mesh for the exact exchange in that response): 12 min on 32 vCPUs (AMD EPYC).", "Together these used 6.6 vCPU-hours."]}}